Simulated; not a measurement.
{"formula": "Zn3In2O6", "space_group": "P1", "property": "spin–orbit splittings at the band edges", "method": {"name": "r²SCAN with spin–orbit coupling", "program": "dft", "known_error": "In our tests on 11 semiconductors with no atom heavier than tellurium, r²SCAN's split-off energies were typically 5% under the measured ones (in Carrier and Wei, arXiv:cond-mat/0403409), while its gaps are usually too narrow, and its spin splittings have had only one test against measurement (Sakano et al., arXiv:1205.3005)."}, "notes": ["The bands, and so the gap, were made self-consistent with spin–orbit coupling, with no atom moved.", "Coordinates of k are in the reciprocal axes of the conventional cell.", "The remaining notes are on the crystal's structure and ground state.", "The gap of an oxide of Zn, Cd, In or tetravalent Sn in r²SCAN is often half the real one."], "caution": "Some of these results are doubtful; see the notes after them.", "values": {"r²SCAN_gap_without_the_coupling_eV": 1.22, "r²SCAN_gap_with_the_coupling_eV": 1.19, "valence_top_at": "Γ", "conduction_bottom_at": "Γ", "valence_spin_splitting_meV": 0, "valence_spin_splitting_coefficient_α_eV_Å": 0.06, "conduction_spin_splitting_meV": 0, "conduction_spin_splitting_coefficient_α_eV_Å": "under 0.05"}, "measured": ["Measured on In2O3(ZnO)3 (lamellar, wurtzite-type ZnO slabs interspersed with InO3 lamella, R-3m): band gap 2.6 eV."], "structure": {"cell": {"a": 5.815, "b": 6.728, "c": 14.292, "alpha": 83.14, "beta": 85.94, "gamma": 89.96}, "sites": [["Zn", "1a", 0, 0, 0], ["Zn", "1a", 0, 0.5074, 0.0097], ["Zn", "1a", 0.2405, 0.366, 0.5783], ["Zn", "1a", 0.2418, 0.8645, 0.5753], ["Zn", "1a", 0.2988, 0.4602, 0.1977], ["Zn", "1a", 0.3011, 0.9633, 0.193], ["Zn", "1a", 0.4368, 0.6508, 0.3995], ["Zn", "1a", 0.4968, 0.758, 0.0076], ["Zn", "1a", 0.7368, 0.6126, 0.5806], ["Zn", "1a", 0.7387, 0.1156, 0.5758], ["Zn", "1a", 0.8066, 0.2059, 0.191], ["Zn", "1a", 0.939, 0.4152, 0.403], ["In", "1a", 0.3698, 0.0584, 0.7871], ["In", "1a", 0.3663, 0.5636, 0.791], ["In", "1a", 0.4384, 0.1762, 0.3792], ["In", "1a", 0.4996, 0.2548, 0.0094], ["In", "1a", 0.797, 0.7023, 0.1963], ["In", "1a", 0.8677, 0.8093, 0.7921], ["In", "1a", 0.8731, 0.3114, 0.788], ["In", "1a", 0.9386, 0.9044, 0.3837], ["O", "1a", 0.0244, 0.0425, 0.8622], ["O", "1a", 0.022, 0.5398, 0.8671], ["O", "1a", 0.2131, 0.8288, 0.7144], ["O", "1a", 0.2191, 0.3304, 0.7166], ["O", "1a", 0.2601, 0.4367, 0.3605], ["O", "1a", 0.291, 0.9052, 0.3694], ["O", "1a", 0.3144, 0.9924, 0.0445], ["O", "1a", 0.3264, 0.5044, 0.041], ["O", "1a", 0.4113, 0.1281, 0.5343], ["O", "1a", 0.415, 0.6226, 0.5405], ["O", "1a", 0.4499, 0.7112, 0.1987], ["O", "1a", 0.4694, 0.205, 0.2143], ["O", "1a", 0.5206, 0.7943, 0.866], ["O", "1a", 0.5248, 0.29, 0.8626], ["O", "1a", 0.714, 0.5799, 0.7184], ["O", "1a", 0.7157, 0.0783, 0.7147], ["O", "1a", 0.7637, 0.6506, 0.3582], ["O", "1a", 0.7893, 0.181, 0.37], ["O", "1a", 0.8251, 0.751, 0.0414], ["O", "1a", 0.8387, 0.2378, 0.0424], ["O", "1a", 0.9129, 0.3756, 0.5431], ["O", "1a", 0.9108, 0.8715, 0.5357], ["O", "1a", 0.9681, 0.9569, 0.2243], ["O", "1a", 0.9742, 0.446, 0.1916]], "relaxed_in": "r²SCAN", "starting_structure": "a calculated one from the Materials Project"}, "ground_state": {"method": "r²SCAN", "program": "dft", "energy_above_hull_meV_per_atom": 42, "magnetic_order": "none"}, "notes_on_the_results": {"notes": ["r²SCAN's gap with the coupling, 1.19 eV, is well under HSE06's with spin–orbit coupling, 2.40, which can make the spin splittings many times too large.", "Without the coupling, neither edge is a threefold level that lies clear of the other bands, so no split-off energy is given.", "Spins at the valence edge: the band's two branches lie within 1 meV of each other. Near the zone-boundary point k = (0, 0, 0.5) they part by 2αk, with a linear coefficient α of 0.06 eV Å roughly along [3 −1 0] and next to nothing across it. The spins keep mostly to one axis, roughly along [1 1 −3]. Their component along it makes up 100% of their squared length, with each direction of k weighted by its splitting squared. Rashba's pattern makes up 50% of the spins' squared length, with the same weights.", "Spins at the conduction edge: the band's two branches lie within 1 meV of each other. Near Γ they have no splitting that is linear in k, or one with a coefficient under 0.05 eV Å."]}, "run_times": {"this_property": ["r²SCAN+SOC single point with band energies (44 atoms, 24 k-points, with a search for the band edges over many further k-points): 4.6 min on 16 vCPUs (AMD EPYC)."]}}